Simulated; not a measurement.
{"material": "amorphous SiO₂/largely crystalline HfO₂ with an oxide layer of 75% Ba and 25% Tb", "family": "dipole layers between amorphous silica and largely crystalline hafnia", "design": {"dopant": "Tb", "codopant": "Ba", "share": 75}, "added_cations_1e14_per_cm2": {"Ba": 5.44, "Tb": 1.81}, "method": "Learned potentials made this structure. NEP89 quenched the two films, and PET-MAD relaxed them, and then, with every mass set to 25 u, melted the middle of the stack at 5000 K, held it at 3200 K for 4.5 ps, cooled it to 1400 K in 9 ps and then to 100 K, and relaxed it. r²SCAN in our DFT code at 500 eV (PAW, Γ point, dipole correction) then relaxed it for up to 12 steps, towards 0.12 eV/Å. Atoms tagged 0 stayed where the potentials put them, and those tagged 2 moved as one body. The undoped stacks' and crystalline oxides' values were calculated beforehand in our DFT code, with the same PAW files. A threshold shift is the vacuum step of a blank, which is the same stack with a layer of HfO₂, less this stack's. The learned potential is poor for open 4f shells, so it melted Y in place of Tb, and only the DFT relaxation tells the two apart. There Tb is trivalent, with its 4f electrons held in the core, so their levels are left out of the gap.", "check_against_measurements": "This method missed its check: for six elements, differences between mean shifts were 0.32 V off, where 0.25 was allowed and predicting no change gives 0.44. That supports a large change's direction, and not its size. The other quantities are unchecked. No measured shift was compared for Ba. No measured shift was compared for Tb.", "limits": "There is no silicon channel, gate metal or fixed charge, and the layer was put at the interface by hand. The potentials have no explicit long-range electrostatics. PET-MAD's energies favour large dipoles more than r²SCAN's do, so it probably exaggerates differences between layers. The slab's free faces can set its gap. The melt's height is fixed by an assumed volume for each oxide, which the added thickness mostly repeats.", "note": "This is one small glass. Its step scatters from glass to glass by 0.6 to 1.2 V, depending on the layer, so only the mean of many is a prediction. A state's shares are as our DFT code divides it among the atoms, and another division would give other shares.", "caution": "Some of these results are doubtful; see the notes after them.", "zero_of_the_shifts": "The blank only adds HfO₂ to HfO₂, which should shift nothing, yet its vacuum step lies 0.26 ± 0.05 V from that of the stack with no layer, for an unknown cause. So the zero of these shifts is unsure by about that much, and those from the blank were mostly more negative than the measured ones.", "threshold_shift_of_all_cells_V": {"mean": -1.059, "standard_error": 0.084, "cells": 127, "mean_from_the_stack_with_no_layer": -0.798}, "r2SCAN": {"vacuum_step_hafnia_less_silica_eV": -0.349, "slab_gap_eV": 3.983, "highest_filled_state_shares": {"O": 0.94, "Si": 0.0, "Hf": 0.06, "Ba": 0.0, "Tb": 0.0}, "lowest_empty_state_shares": {"O": 0.63, "Si": 0.1, "Hf": 0.08, "Ba": 0.16, "Tb": 0.03}, "threshold_shift_V": -1.113, "largest_force_left_eV_per_angstrom": 0.096, "dopants": {"Ba": {"effective_coordination_number": 5.64, "oxygen_bond_angstrom": 2.724, "share_of_its_oxygens_on_Si": 0.48, "share_of_its_oxygens_on_Hf": 0.56}, "Tb": {"effective_coordination_number": 4.74, "oxygen_bond_angstrom": 2.229, "share_of_its_oxygens_on_Si": 0.5, "share_of_its_oxygens_on_Hf": 0.4}}, "Si_O_Si_bridges": 42, "oxygens_on_one_Si": 11, "O_O_bonds": 0}, "structure_from_the_learned_potentials": {"cell_angstrom": [10.5, 10.5, 30.0], "elements": "O Si O O O O O O O O O O O Si Si Si O O Si Si O O O O Si Si O Si Si O Si O Si O O O O Si O Si Si O O O Si O O O O O Si O O O O O O O Si O Si O Si O O Si Si Si Si O O O Hf O O Hf Hf O O O O O O O O O O O O Hf O O O Hf O Hf O O O O O O Hf O Hf O O Hf Hf Hf O O Hf O O O Hf Hf O O O O Hf O Hf Hf O Hf O Hf O Hf O O Hf Hf O O O Hf O O O Hf Ba O Ba O O Ba O Ba O O Tb O Ba Tb O O Ba", "tags": "01100111000100001100110111110001100100111000001010010110000111100011001111121122222111212221111211212221112211212222112211212122112221122211121211111111111111111", "positions_angstrom": [[9.02, 7.674, 6.276], [7.708, 7.777, 12.478], [2.091, 8.833, 12.824], [6.569, 7.898, 8.885], [5.704, 0.952, 7.927], [8.483, 7.45, 16.135], [7.454, 6.317, 13.047], [2.632, 1.724, 9.91], [7.184, 9.766, 6.338], [5.627, 4.313, 5.709], [6.888, 3.154, 7.594], [1.564, 3.691, 11.325], [9.786, 10.264, 6.235], [10.114, 6.482, 6.614], [3.222, 9.884, 6.556], [6.782, 3.162, 5.966], [0.024, 1.402, 16.236], [7.89, 1.642, 17.118], [4.653, 4.762, 6.975], [9.652, 3.538, 6.25], [5.727, 6.192, 10.633], [0.935, 6.164, 10.844], [3.261, 10.345, 8.108], [5.807, 2.608, 9.997], [4.293, 6.007, 11.317], [2.276, 6.411, 10.012], [1.879, 9.725, 10.301], [8.101, 8.736, 15.221], [9.175, 4.836, 8.872], [6.327, 1.685, 5.475], [5.993, 0.391, 6.403], [6.894, 10.063, 10.273], [2.839, 9.044, 11.457], [0.166, 2.249, 6.108], [3.303, 5.57, 6.551], [6.534, 8.945, 15.233], [5.41, 5.811, 7.941], [2.508, 6.942, 6.968], [4.278, 9.771, 11.275], [5.645, 2.517, 11.63], [7.713, 8.823, 9.605], [2.224, 7.022, 8.56], [3.272, 8.268, 6.475], [9.987, 6.098, 8.206], [8.67, 9.215, 6.766], [1.891, 0.118, 5.934], [8.359, 8.05, 10.941], [4.352, 3.371, 7.812], [6.571, 3.481, 12.469], [10.084, 5.055, 5.803], [0.534, 0.724, 6.638], [9.724, 4.318, 10.29], [1.067, 7.062, 6.256], [1.902, 1.443, 12.519], [3.371, 5.226, 10.193], [8.748, 9.251, 8.388], [8.274, 3.358, 5.394], [9.363, 3.619, 7.833], [5.638, 2.512, 8.4], [4.033, 2.806, 11.896], [5.859, 10.006, 11.541], [4.103, 5.788, 12.828], [0.33, 4.717, 11.402], [4.597, 10.316, 5.835], [0.81, 0.624, 8.267], [6.348, 6.304, 9.141], [2.516, 2.384, 11.397], [8.913, 1.284, 15.886], [2.168, 0.381, 9.157], [7.698, 5.417, 9.136], [6.326, 8.715, 12.431], [3.263, 7.477, 10.878], [8.906, 10.225, 20.443], [9.332, 1.536, 19.53], [3.696, 8.95, 20.973], [2.047, 0.88, 24.173], [2.198, 10.344, 20.482], [1.658, 6.806, 19.656], [3.796, 7.279, 24.605], [3.796, 10.086, 24.546], [7.295, 10.088, 24.553], [7.298, 2.029, 24.604], [3.797, 4.836, 24.551], [0.762, 8.189, 16.825], [4.039, 2.648, 17.103], [4.06, 6.256, 20.427], [9.037, 4.883, 22.597], [2.133, 9.173, 18.822], [9.045, 7.604, 22.79], [9.046, 0.882, 24.176], [5.545, 10.131, 22.592], [5.929, 0.984, 12.183], [4.006, 6.713, 17.537], [5.596, 10.244, 20.434], [7.272, 9.01, 20.974], [2.047, 6.131, 24.178], [9.285, 9.294, 18.743], [7.236, 0.95, 20.662], [9.036, 10.132, 22.591], [5.451, 3.958, 18.906], [7.294, 4.839, 24.559], [5.546, 4.883, 22.596], [5.548, 0.881, 24.177], [6.215, 5.246, 16.449], [5.653, 5.053, 20.542], [5.606, 1.316, 18.917], [3.796, 2.027, 24.603], [0.297, 3.467, 23.078], [0.191, 7.933, 18.684], [2.215, 5.091, 20.466], [2.044, 4.878, 22.595], [7.206, 6.214, 20.279], [3.798, 8.717, 23.075], [2.047, 2.352, 22.786], [5.547, 7.604, 22.792], [2.044, 10.127, 22.59], [3.652, 7.784, 19.139], [8.825, 5.081, 20.339], [0.294, 10.086, 24.543], [0.297, 7.279, 24.603], [8.353, 4.106, 18.58], [0.307, 4.286, 20.683], [0.297, 8.716, 23.073], [2.986, 0.156, 15.727], [7.297, 3.472, 23.08], [7.479, 2.27, 19.115], [7.298, 7.28, 24.606], [3.797, 3.468, 23.077], [9.512, 6.282, 18.689], [8.089, 5.672, 17.069], [0.298, 2.027, 24.602], [9.045, 6.133, 24.181], [5.549, 2.354, 22.791], [7.356, 3.659, 20.911], [3.856, 2.419, 19.194], [5.548, 6.132, 24.181], [9.047, 2.356, 22.789], [0.295, 4.837, 24.549], [5.124, 9.118, 18.808], [4.268, 4.723, 17.18], [2.682, 4.221, 18.707], [2.046, 7.601, 22.788], [8.603, 2.102, 14.525], [7.296, 8.721, 23.077], [0.864, 6.347, 14.98], [3.878, 0.967, 20.715], [4.931, 7.066, 14.784], [8.687, 8.512, 13.62], [0.334, 9.296, 20.882], [3.176, 2.49, 14.626], [2.035, 1.302, 18.954], [0.081, 10.439, 13.178], [10.193, 4.815, 12.863], [3.056, 4.907, 15.629], [8.212, 4.203, 13.716], [3.786, 3.674, 20.97], [0.306, 3.202, 18.042], [1.461, 10.366, 17.018], [9.183, 4.8, 15.761], [8.881, 10.132, 15.566], [5.4, 0.198, 16.642]]}, "structure_after_r2SCAN": {"cell_angstrom": [10.5, 10.5, 30.0], "elements": "O Si O O O O O O O O O O O Si Si Si O O Si Si O O O O Si Si O Si Si O Si O Si O O O O Si O Si Si O O O Si O O O O O Si O O O O O O O Si O Si O Si O O Si Si Si Si O O O Hf O O Hf Hf O O O O O O O O O O O O Hf O O O Hf O Hf O O O O O O Hf O Hf O O Hf Hf Hf O O Hf O O O Hf Hf O O O O Hf O Hf Hf O Hf O Hf O Hf O O Hf Hf O O O Hf O O O Hf Ba O Ba O O Ba O Ba O O Tb O Ba Tb O O Ba", "tags": "01100111000100001100110111110001100100111000001010010110000111100011001111121122222111212221111211212221112211212222112211212122112221122211121211111111111111111", "positions_angstrom": [[9.02, 7.674, 6.276], [7.813, 8.105, 12.431], [2.221, 8.912, 12.883], [6.569, 7.898, 8.885], [5.704, 0.952, 7.927], [8.771, 8.038, 15.983], [7.748, 6.628, 12.948], [2.68, 1.752, 9.828], [7.184, 9.766, 6.338], [5.627, 4.313, 5.709], [6.888, 3.154, 7.594], [1.597, 3.736, 11.22], [9.786, 10.264, 6.235], [10.114, 6.482, 6.614], [3.222, 9.884, 6.556], [6.782, 3.162, 5.966], [0.207, 1.908, 15.923], [8.131, 2.39, 16.869], [4.653, 4.762, 6.975], [9.652, 3.538, 6.25], [5.778, 6.232, 10.649], [0.98, 6.239, 10.835], [3.261, 10.345, 8.108], [5.908, 2.673, 9.962], [4.367, 6.102, 11.376], [2.336, 6.498, 10.04], [1.871, 9.767, 10.321], [8.141, 9.24, 15.11], [9.175, 4.836, 8.872], [6.327, 1.685, 5.475], [5.993, 0.391, 6.403], [6.785, 10.15, 10.12], [2.868, 9.147, 11.464], [0.166, 2.249, 6.108], [3.303, 5.57, 6.551], [6.566, 9.31, 15.155], [5.41, 5.811, 7.941], [2.508, 6.942, 6.968], [4.271, 9.93, 11.286], [5.708, 2.667, 11.586], [7.671, 8.9, 9.563], [2.224, 7.022, 8.56], [3.272, 8.268, 6.475], [9.987, 6.098, 8.206], [8.67, 9.215, 6.766], [1.891, 0.118, 5.934], [8.414, 8.292, 10.891], [4.352, 3.371, 7.812], [6.548, 3.683, 12.441], [10.084, 5.055, 5.803], [0.534, 0.724, 6.638], [9.743, 4.363, 10.295], [1.067, 7.062, 6.256], [2.083, 1.544, 12.459], [3.429, 5.325, 10.261], [8.748, 9.251, 8.388], [8.274, 3.358, 5.394], [9.363, 3.619, 7.833], [5.638, 2.512, 8.4], [4.095, 2.983, 11.731], [5.863, 10.168, 11.464], [4.196, 5.984, 12.9], [0.386, 4.783, 11.365], [4.597, 10.316, 5.835], [0.81, 0.624, 8.267], [6.348, 6.304, 9.141], [2.597, 2.463, 11.291], [9.08, 1.82, 15.686], [2.168, 0.381, 9.157], [7.698, 5.417, 9.136], [6.348, 8.898, 12.365], [3.307, 7.594, 10.876], [9.226, 11.022, 20.118], [9.613, 2.306, 19.185], [3.999, 9.808, 20.636], [2.356, 1.816, 23.85], [2.476, 11.159, 20.157], [1.937, 7.6, 19.283], [4.105, 8.215, 24.281], [4.105, 11.022, 24.222], [7.604, 11.024, 24.23], [7.607, 2.966, 24.28], [4.106, 5.773, 24.227], [1.082, 8.992, 16.316], [4.257, 3.42, 16.756], [4.352, 7.091, 20.099], [9.346, 5.82, 22.274], [2.384, 9.924, 18.508], [9.354, 8.541, 22.466], [9.355, 1.819, 23.852], [5.854, 11.068, 22.268], [6.004, 1.133, 12.118], [4.241, 7.514, 17.217], [5.881, 11.078, 20.105], [7.57, 9.85, 20.63], [2.356, 7.067, 23.854], [9.678, 10.015, 18.447], [7.525, 1.78, 20.381], [9.345, 11.068, 22.268], [5.705, 4.752, 18.58], [7.604, 5.775, 24.235], [5.855, 5.819, 22.273], [5.857, 1.818, 23.853], [6.364, 5.893, 16.125], [5.942, 5.88, 20.196], [5.888, 2.116, 18.586], [4.105, 2.963, 24.28], [0.606, 4.404, 22.754], [0.502, 8.631, 18.174], [2.496, 5.922, 20.144], [2.353, 5.815, 22.271], [7.482, 6.995, 19.704], [4.108, 9.653, 22.751], [2.356, 3.289, 22.462], [5.856, 8.54, 22.468], [2.353, 11.064, 22.267], [3.956, 8.605, 18.825], [9.142, 5.917, 20.003], [0.603, 11.023, 24.219], [0.606, 8.215, 24.28], [8.659, 4.84, 18.301], [0.601, 5.089, 20.386], [0.606, 9.652, 22.75], [3.355, 0.825, 15.357], [7.606, 4.409, 22.757], [7.739, 3.062, 18.854], [7.607, 8.217, 24.282], [4.106, 4.404, 22.754], [9.88, 6.964, 18.33], [8.184, 6.281, 16.83], [0.607, 2.964, 24.279], [9.354, 7.069, 23.857], [5.858, 3.291, 22.468], [7.646, 4.532, 20.6], [4.143, 3.221, 18.892], [5.857, 7.068, 23.858], [9.356, 3.292, 22.466], [0.604, 5.773, 24.225], [5.404, 9.945, 18.463], [4.426, 5.493, 16.86], [2.93, 4.988, 18.412], [2.356, 8.538, 22.464], [8.763, 2.474, 14.25], [7.605, 9.658, 22.754], [0.733, 6.915, 14.636], [4.159, 1.814, 20.395], [4.447, 8.068, 14.602], [8.717, 9.005, 13.509], [0.641, 10.243, 20.636], [3.278, 3.325, 14.349], [2.334, 2.077, 18.603], [0.293, 10.798, 13.425], [10.322, 4.926, 12.839], [3.034, 5.677, 15.462], [8.243, 4.561, 13.639], [4.093, 4.534, 20.645], [0.563, 3.93, 17.706], [1.853, 11.135, 16.734], [9.262, 5.325, 15.561], [8.813, 10.681, 15.491], [5.765, 1.016, 16.269]]}, "notes_on_the_results": {"known_limit": "Where our DFT code holds a lanthanide's 4f shell in the core, it uses pslibrary's PAW files with an added f projector. That projector was set by agreement with VASP, so a repeat in VASP isn't wholly independent. "}, "run_times": ["melt and quench of 2 cells with the learned potential PET-MAD, 64 runs (161 atoms): 2,252 to 5,806 s each on 4 vCPUs (AMD EPYC, Intel Xeon).", "r²SCAN relaxation in our DFT code, 127 runs (161 atoms): 147 to 1,047 s each on 16 vCPUs (AMD EPYC, Intel Xeon).", "HSE06 single point in our DFT code, 4 runs (161 atoms): 501 to 868 s each on 16 vCPUs (AMD EPYC, Intel Xeon)."]}